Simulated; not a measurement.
{"formula": "PdPtF6", "space_group": "P2_1/c", "property": "magnetic ground state among collinear orders", "method": {"name": "r²SCAN", "program": "dft", "known_error": "On insulators without a U in our tests, it told rightly whether a magnet has a net moment or is an antiferromagnet in 124 of 135, missed measured ordered moments by 0.4 μB on average, and gave an order to 9 of 22 that really have none. Its competing phases and elements may have used one too. Put on one zero, their energies agreed within 0.13 meV per atom in nine of ten, but about one magnetic run in fifty ended in another state."}, "notes": ["The moments are spins alone, and a site's is that within a sphere whose radius is about 0.4 of its atom's shortest bond.", "A label such as F1 counts that element's sites, in the structure's order.", "The values with spin–orbit coupling rest on a further run, with no atom moved and the spins started along c. All the others leave it out."], "caution": "Some of these results are doubtful; see the notes after them.", "structure": {"cell": {"a": 5.101, "b": 5.581, "c": 9.1, "beta": 123.21}, "sites": [["Pd", "2a", 0, 0, 0], ["Pt", "2d", 0.5, 0, 0.5], ["F", "4e", 0.1112, 0.165, 0.4284], ["F", "4e", 0.2836, 0.6931, 0.4306], ["F", "4e", 0.4106, 0.0458, 0.2642]], "relaxed_in": "r²SCAN", "starting_structure": "a calculated one from the Alexandria database"}, "values": {"magnetic_order": "ferromagnetic", "kind_of_order_is_decided_in_this_method": true, "net_moment_μB_per_formula_unit": 2.0, "magnetisation_T": 0.22, "site_moments_μB": {"Pd": 1.38, "Pt": 0.06, "F1": 0.06, "F2": 0.06, "F3": 0.06}, "with_spin_orbit": {"sizes_of_spin_moments_μB": {"Pd": 1.38}, "net_spin_moment_μB_per_formula_unit": 1.98}, "without_it_on_the_same_k_points": {"sizes_of_spin_moments_μB": {"Pd": 1.38}, "net_spin_moment_μB_per_formula_unit": 2.0}, "list_of_orders": [{"order": "parallel spins", "energy_meV_per_magnetic_atom": 0}, {"order": "spins opposed in none of the Pd–Pd pairs at 5.10 Å, all at 5.34 Å and none at 5.58 Å", "energy_meV_per_magnetic_atom": 5.2}, {"order": "spins opposed in none of the Pd–Pd pairs at 5.10 Å, half at 5.34 Å and none at 5.58 Å", "energy_meV_per_magnetic_atom": 5.3}, {"order": "spins opposed in all of the Pd–Pd pairs at 5.10 Å, half at 5.34 Å and all at 5.58 Å", "energy_meV_per_magnetic_atom": 5.8}]}, "measured": ["Measured on PdPtF6 (LiSbF6 type, R-3): saturation moment per atom 0.212 μB (4.2 K, magnetization vs 1/H).", "Measured on PdPtF6 (phase not stated): saturation moment per atom 0.212 μB (4.2 K)."], "ground_state": {"method": "r²SCAN", "program": "dft", "energy_above_hull_meV_per_atom": 11}, "notes_on_the_results": {"notes": ["By their coarse meshes of k-points, the list's energies can be several meV off.", "The crystal lies 11 meV per atom above another structure of this formula, a measured one (COD 1538920) in space group R-3.", "This is the lowest state found from ten collinear starts. The list's distances and energies, per Pd, are from rougher runs with fewer k-points, on the structure relaxed from parallel spins. With the full k-points, and relaxed only where that promised a gain, the best other state lies 5.2 meV per Pd higher. The list leaves out further states, from +6.4 up.", "Without a U, the gap in r²SCAN of a compound with moments on an open d shell can be several times too narrow."]}}